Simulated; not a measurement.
{"property": "adsorption energy", "adsorbate": "MoCl5", "adsorbate_name": "molybdenum pentachloride", "adsorbate_formula": "Cl5Mo", "surface": "bare Ru(0001)", "series": ["Adsorption of compounds of Mo on bare Ru(0001), changing the ligands", "Adsorption of the compounds MCl5 on bare Ru(0001), changing the central atom M", "Adsorption of MoCl5 on the close-packed faces of bare metals, changing the metal", "Adsorption of MoCl5 on the metals, nitrides and oxides that meet in selective deposition, changing the surface", "Adsorption of MoCl5 on Ru(0001), changing how the surface is ended"], "definition": "The energy of the slab with one adsorbate, less those of the relaxed clean slab and the free adsorbate, so that a negative one means binding. It has no zero-point, thermal or spin–orbit term.", "method": "Plane-wave PAW DFT, with a dipole correction and Gaussian smearing of 0.2 eV, extrapolated to none. r²SCAN+rVV10 relaxed the slabs at a cutoff of 570 eV with a shifted 2×2 mesh, and their energies are single points with a shifted 3×3 mesh. rev-vdW-DF2 and vdW-DF2 each relaxed the lowest structure and its references again, with no search of its own (so a looser form may be lower in it) and with the slab scaled to its own lattice, at 510 eV (570 for vdW-DF2). The free adsorbate is in a box, at Γ with 0.01 eV of smearing. The DFT code's cutoffs are the middle of a smooth edge, and its single points have its search for lower electronic states. Its runs with the adsorbate are spin-polarised, with a free moment.", "slab": "The slab was cut from the bulk crystal, with 4 atomic layers. The lowest 2 are held at the bulk's places. Its cell has 64 Ru, and one adsorbate on one side, which is 0.99 per nm².", "search": "The learned potential PET-MAD with D3 and another learned potential proposed poses from 208 starts and 72 further moves. DFT took a few steps in 10 trials, and went on to relax 4. The search was for the whole molecule, and didn't look for its reactions, whose products may lie much lower. Starts were put in contact, so a barrier may lie between the gas and a structure here.", "known_errors": "Against 16 measured energies of NH₃ and small organic molecules on Cu, Ag, Au and Pt, r²SCAN+rVV10 failed our check. It missed them by 0.22 eV on average (31% of their mean), always binding too strongly, and changes between like cases by 0.22 eV (42%). The other methods' errors in the energies were 11% in rev-vdW-DF2, 34% in vdW-DF2 and 55% in RPBE (4 cases). None of those adsorbates had Cl or Mo. Against the RPA on its own structures, on Cu, Ru, Mo and TiN, r²SCAN+rVV10 bound molecules more strongly by 0.42 eV on average (44%, in 38 cases), and atoms and radicals by 0.45 eV (12%, in 17). rev-vdW-DF2 did so by 21% and 13%. In 70 random cases, two searches that were at least as thorough as this one differed by over 0.05 eV in five (by up to 1.2 eV, or about 50%), and in a sixth only one of them found a minimum with the molecule whole. So a lower structure is missed in a few per cent or more. In 25 cases, 1.3 to 2 times the area moved the energy by 0.02 eV on average (1%), and 0.19 at most. On ten metallic faces two more held layers moved CO's and O's energies by 0.06 eV on average (2%), and by 0.13 at most.", "adsorption_energy_eV": {"r²SCAN+rVV10": -5.96, "rev-vdW-DF2": -5.31, "vdW-DF2": -3.75}, "agreement": "The 3 functionals agree on the sign. They span 2.21 eV, or 37% of r²SCAN+rVV10's value.", "log10_of_the_desorption_rate_per_s": {"about": "Only an estimate, which takes the binding energy for the barrier. Its prefactor of 1e16 per second is assumed, and could be off by two or three powers of ten. Each 0.1 eV of error in the energy is about another, and r²SCAN+rVV10 mostly binds too strongly, so the true rate is probably higher, and may lie outside the range. A reaction may come first.", "150 °C": {"r²SCAN+rVV10": -55, "range_over_the_functionals": [-55, -29]}, "300 °C": {"r²SCAN+rVV10": -36, "range_over_the_functionals": [-36, -17]}}, "in_r²SCAN+rVV10": {"geometry": {"about": "A bond here is a distance within 0.4 Å of the sum of two covalent radii, or 0.3 Å with H.", "binding": "Its Mo is bonded to 3 Ru of the surface; 2 of its Cl are each bonded to 1 Ru of the surface; 2 of its Cl are each bonded to 2 Ru of the surface.", "bonds_to_the_surface": {"adsorbate Mo (which had bonds to 5 Cl) to surface Ru": {"ang": [2.46, 2.9, 2.91], "bond_index_ICOBI": [0.81, 0.28, 0.27]}, "adsorbate Cl (which had bonds to 1 Mo) to surface Ru": {"ang": [2.39, 2.39, 2.47, 2.47, 2.55, 2.55], "bond_index_ICOBI": [0.34, 0.34, 0.28, 0.27, 0.24, 0.24]}}, "height_of_its_lowest_Cl_over_the_outermost_Ru_ang": 2.12, "its_most_changed_bonds_free_and_adsorbed_ang": {"Mo–Cl": [[2.235, 2.585], [2.306, 2.593], [2.222, 2.4], [2.235, 2.34]]}, "largest_move_in_the_slab_but_for_H_ang": {"Ru": 0.11}, "shortest_distance_to_its_periodic_images_ang": 6.13}, "parts_of_the_energy_eV": {"straining_the_slab": 0.29, "straining_the_adsorbate": 2.45, "between_its_periodic_images_without_the_slab": -0.01, "joining_the_two_in_those_shapes": -8.69}, "rVV10's_term_within_the_whole_eV": -0.96, "bader_charges_e": {"net_on_the_adsorbate's_atoms": -1.02, "at_its_closest_bonds_before_and_after": {"adsorbate Mo (which had bonds to 5 Cl)": [2.08, 1.5], "adsorbate Cl (which had bonds to 1 Mo)": [-0.46, -0.49], "surface Ru": [-0.06, -0.06]}}, "dipole_of_the_free_adsorbate_debye": 0.6, "work_function_clean_and_covered_eV": [5.15, 5.69], "d_band_centre_of_the_clean_site_from_the_fermi_level_eV": {"Ru": -1.59}, "moments_muB": {"free_adsorbate": 1.0, "clean_slab": 0.0, "slab_with_the_adsorbate": 0.67, "of_which_on_the_adsorbate_by_hirshfeld": 1.3, "largest_on_an_atom_of_the_slab": {"Ru": -0.15}}, "vibrations": {"about": "Harmonic and unscaled. The slab is fixed but for atoms bonded to the adsorbate (unless 6.5 or more times as heavy as their partner), so some modes are partly the slab's. The zero-point change is with all of it fixed. The adsorbed list has only modes with over 12% of their kinetic energy on the adsorbate. Modes against the surface are rough, and those under 100 cm⁻¹ aren't listed.", "free_per_cm": [442, 415, 394, 383, 321, 184, 177, 175, 147, 123], "adsorbed_per_cm": [353, 305, 301, 265, 258, 253, 247, 246, 210, 193, 191, 191, 186, 183, 175, 149, 132, 126, 124, 122, 118, 103], "change_of_zero_point_energy_on_adsorption_eV": 0.02}, "other_relaxed_structures": [{"binding": "Its Mo is bonded to 3 Ru of the surface; 2 of its Cl are each bonded to 1 Ru of the surface; 2 of its Cl are each bonded to 2 Ru of the surface.", "closest_bonds": ["adsorbate Mo (which had bonds to 5 Cl) to surface Ru, 2.44 Å", "adsorbate Cl (which had bonds to 1 Mo) to surface Ru, 2.39 Å"], "energy_from_the_same_zero_eV": -5.86}, {"binding": "Its Mo is bonded to 3 Ru of the surface; 1 of its Cl is bonded to 1 Ru of the surface; 2 of its Cl are each bonded to 2 Ru of the surface; 1 of its Cl is bonded to 3 Ru of the surface.", "closest_bonds": ["adsorbate Mo (which had bonds to 5 Cl) to surface Ru, 2.48 Å", "adsorbate Mo (which had bonds to 5 Cl) to surface Ru, 2.64 Å"], "energy_from_the_same_zero_eV": -5.82}, {"binding": "Its Mo is bonded to 3 Ru of the surface; 2 of its Cl are each bonded to 1 Ru of the surface; 2 of its Cl are each bonded to 3 Ru of the surface.", "closest_bonds": ["adsorbate Mo (which had bonds to 5 Cl) to surface Ru, 2.62 Å", "adsorbate Mo (which had bonds to 5 Cl) to surface Ru, 2.63 Å"], "energy_from_the_same_zero_eV": -5.79}], "structure": {"about": "In Å, from the slab's nearest atom, with z along the outward normal.", "cell_ang": [[10.788, 0.0, 0.0], [-5.394, 9.343, 0.0], [0.0, 0.0, 27.0]], "adsorbate": ["Mo -1.36 -1.46 2.11", "Cl 0.45 -3.30 2.03", "Cl -3.18 -3.30 2.03", "Cl 0.34 0.22 2.35", "Cl -3.06 0.21 2.35", "Cl -1.37 -1.98 4.40"], "nearest_atoms_of_the_slab": ["Ru 0.00 0.00 0.00", "Ru -2.74 0.00 0.00", "Ru -1.37 -2.37 -0.18", "Ru -4.10 -2.41 -0.08", "Ru 1.36 -2.41 -0.08", "Ru -2.74 -4.68 -0.08", "Ru 0.00 -4.68 -0.07", "Ru 1.34 2.32 -0.11", "Ru -4.08 2.31 -0.11", "Ru 2.71 -0.02 -0.10", "Ru 2.70 -4.72 -0.11", "Ru -5.44 -0.02 -0.10", "Ru -5.45 -4.73 -0.11", "Ru -1.37 2.34 -0.11"]}}, "as_the_other_functionals_relaxed_it": {"rev-vdW-DF2": {"lattice_longer_by_percent": 0.5, "bond_from_its_Mo_to_Ru_ang": 2.46}, "vdW-DF2": {"lattice_longer_by_percent": 3.6, "bond_from_its_Mo_to_Ru_ang": 2.51}}, "orbital_levels_from_the_vacuum_eV": {"about": "An empty level within 1.2 eV of the vacuum is left out.", "r²SCAN+rVV10": {"free_adsorbate": {"highest_filled": -6.44, "lowest_empty": -5.95}}}, "runs_below": "They are those on the slab with its adsorbate, and any that ran out of memory. The references' had like inputs, and are left out with their warnings. The first steps were stopped after six on purpose, which the DFT code can call a failure.", "run_times": ["relaxations with a learned potential, and not DFT, 2 runs (70 atoms): 1 to 27 s each on one shared H100.", "anneals by molecular dynamics, and relaxations with a learned potential, and not DFT (70 atoms): 31 s on one shared H100.", "search for poses with the learned potential PET-MAD-S 1.6.0 and D3 (70 atoms): 691 s on 16 vCPUs (AMD EPYC).", "r²SCAN+rVV10 first steps from several poses in the DFT code, 3 runs (70 atoms): 1,113 to 2,311 s each on 8 vCPUs (Intel Xeon).", "r²SCAN+rVV10 relaxation (70 atoms): 142 s on 8 vCPUs (AMD EPYC).", "run in the DFT code that needed more memory: 573 s on 8 vCPUs (AMD EPYC).", "r²SCAN+rVV10 forces at displaced structures, for vibrations, in the DFT code (70 atoms): 5,492 s on 16 vCPUs (AMD EPYC).", "r²SCAN+rVV10 single point, 4 runs (70 atoms): 558 to 818 s each on 16 vCPUs (AMD EPYC).", "rev-vdW-DF2 relaxation (70 atoms): 244 s on 8 vCPUs (Intel Xeon).", "rev-vdW-DF2 single point (70 atoms): 224 s on 16 vCPUs (AMD EPYC).", "vdW-DF2 relaxation (70 atoms): 447 s on 8 vCPUs (AMD EPYC).", "vdW-DF2 single point (70 atoms): 413 s on 16 vCPUs (AMD EPYC)."]}